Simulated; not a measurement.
{"formula": "Cs2NaSc3F12", "space_group": "R-3m", "property": "refractive index and optical absorption", "method": {"name": "r²SCAN by independent particles, moved to HSE06's gap, without excitons, local fields, phonons or spin–orbit coupling", "program": "dft", "known_error": "In our tests on 54 crystals with direct gaps over 1.2 eV, it missed the refractive index measured below the gap by 3% on average, while Abbe numbers were about a quarter too high, and absorption near the edge was often only half the measured."}, "notes": ["The onsets rest on HSE06's gap, which is too narrow in such halides, and leave out excitons, which lower a real edge and so take back part of that error. In our tests on five, that gap lay from 1.5 eV under the measured edge of absorption to 0.3 above it.", "Coordinates of k are in the reciprocal axes of the conventional cell.", "The remaining notes are on the crystal's structure and ground state.", "The gap of a halide in r²SCAN is typically 25 to 35% too narrow, by our tests."], "structure": {"cell": {"a": 7.749, "c": 18.716}, "sites": [["Cs", "6c", 0, 0, 0.368], ["Na", "3a", 0, 0, 0], ["Sc", "9d", 0.5, 0, 0.5], ["F", "18h", 0.1264, 0.8736, 0.1789], ["F", "18h", 0.1479, 0.8521, 0.9374]], "relaxed_in": "r²SCAN", "starting_structure": "a calculated one from the Alexandria database"}, "values": {"refractive_index_at_long_wavelengths": 1.44, "electronic_permittivity": 2.08, "refractive_index_at_589_nm": 1.45, "refractive_index_at_589_nm_by_polarisation": {"across c": 1.43, "along c": 1.48}, "birefringence_at_long_wavelengths": 0.039, "birefringence_at_589_nm": 0.042, "abbe_number": 81, "onset_of_direct_absorption_at_1_per_μm_eV": 8.93, "onset_above_band_gap_eV": 0.28, "onset_of_direct_absorption_at_10_per_μm_eV": 9.07, "direct_absorption_at_589_nm_per_μm": 0, "efficiency_of_an_ideal_solar_cell_0.5_μm_thick_by_direct_absorption_percent": 0.0}, "ground_state": {"method": "r²SCAN", "program": "dft", "energy_above_hull_meV_per_atom": 22, "magnetic_order": "none"}, "notes_on_the_results": {"notes": ["Every transition is moved up by 1.62 eV, which makes the least direct gap 8.69 eV, as in HSE06. The band gap in HSE06 is 8.65 eV, and without phonons nothing is absorbed between the two.", "The transition across r²SCAN's least direct gap, at the zone-boundary point k = (0, 0, 1.5), is weak: its Kane energy 2|p|²/m is 0.07 eV, as a mean over polarisations (0.11 across c and 0.00 along c). That is summed over the 2 transitions within about 0.03 eV of the lowest. The first transition at that point whose mean Kane energy is 1 eV or more lies 0.34 eV higher.", "The polarisations' onsets lie close together: their spread, from where one reaches 1 per μm to where all do, is 0.02 eV.", "Up to 16 eV, the mean ε₂, smoothed by 0.1 eV, has peaks of 1.7 at 9.5 eV, 1.7 at 10.1 eV, 2.3 at 12.7 eV and 3.3 at 15.7 eV."]}, "run_times": {"this_property": ["HSE06 single point with band energies (18 atoms, 16 k-points, bands at 2 k-points): 18 s on 16 vCPUs (Intel Xeon).", "r²SCAN single point with independent-particle optics (18 atoms, 4×4×4 k-mesh, 161 bands, k·p interpolation between the k-points): 1.9 min on 4 vCPUs (Intel Xeon).", "r²SCAN single point with independent-particle optics (18 atoms, 4×4×4 k-mesh, 1 k-point for the optics, 62 empty bands): 34 s on 4 vCPUs (Intel Xeon).", "Together these used 15 vCPU-minutes."]}}